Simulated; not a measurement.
{"formula": "Ti5Ir6Zn", "space_group": "Immm", "property": "Mössbauer parameters", "of": {"nucleus": "193Ir"}, "method": {"name": "r²SCAN", "program": "dft", "known_error": "These runs use's own PAW data, which differ from the ground state's."}, "notes": ["Spin–orbit coupling is left out, which can move the gradients at and beside Ir. In our tests it moved some heavy elements' by next to nothing, and Bi's in Bi₂Se₃ by over half."], "structure": {"cell": {"a": 4.148, "b": 6.809, "c": 12.435}, "sites": [["Ti", "2a", 0, 0, 0], ["Ti", "4i", 0, 0, 0.3353], ["Ti", "4j", 0.5, 0, 0.1627], ["Ir", "4h", 0, 0.2462, 0.5], ["Ir", "8l", 0, 0.2536, 0.1681], ["Zn", "2d", 0.5, 0, 0.5]], "relaxed_in": "r²SCAN", "starting_structure": "a calculated one from the Alexandria database"}, "values": {"sites": {"Ir1": {"isomer_shift_mm_per_s": 0.95, "quadrupole_splitting_mm_per_s": 1.46, "Vzz_1e21_V_per_m2": 9.43, "asymmetry": 0.1, "Vzz_axis": "along b"}, "Ir2": {"isomer_shift_mm_per_s": 1.08, "quadrupole_splitting_mm_per_s": 2.06, "Vzz_1e21_V_per_m2": 13.4, "asymmetry": 0.12, "Vzz_axis": "along b"}}, "mean_isomer_shift_mm_per_s": 1.04}, "ground_state": {"method": "r²SCAN", "program": "dft", "energy_above_hull_meV_per_atom": 24, "magnetic_order": "none"}, "notes_on_the_results": {"notes": ["The parameters are for atoms at rest. Velocities are for the γ ray of 73 keV. The splitting has the sign of eQVzz, for the ground level's tabulated quadrupole moment Q of +751 mb (Stone, IAEA, INDC(NDS)-0833, 2021). A site's number counts its element's sites in the structure's order.", "By Löwdin's projections in the DFT code, Ir1's d orbitals hold 8.08 electrons, and dxy + dx²−y² − (dxz + dyz)/2 − dz² is −0.09, with z along the axis of Vzz; Ir2's d orbitals hold 8.04 electrons, and dxy + dx²−y² − (dxz + dyz)/2 − dz² is −0.08, with z along the axis of Vzz. These counts move charge from anions to cations, so they compare only between sites with like neighbours, and to about 0.03 electron. A positive imbalance makes Vzz more positive, but uneven p orbitals, which aren't counted, often outweigh it.", "The isomer shift is against Ir metal, from the density at the nucleus by a straight line that is fitted to the measured shifts of 7 sites. So few sites make the known error itself unsure, and five of them are complex ions, which we calculated in salts of our own choice."]}, "run_times": {"this_property": ["r²SCAN single point with electric field gradients (12 atoms, 1,080 k-points): 61 s on 4 vCPUs (Intel Xeon).", "r²SCAN single point with electric field gradients on a coarser k-mesh as a check (12 atoms, 480 k-points): 60 s on 4 vCPUs (Intel Xeon).", "r²SCAN single point (12 atoms, 480 k-points): 42 s on 4 vCPUs (AMD EPYC).", "Together these used 11 vCPU-minutes."]}}